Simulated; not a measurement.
{"material": "ZrIr₂ on InGaP₂(110)", "family": "metallic compounds on III–V and II–VI semiconductors", "design": {"semiconductor": "InGaP2", "face": "(110)", "contact": "ZrIr2"}, "name": "ZrIr₂ on InGaP₂(110)", "semiconductor": "InGaP2", "semiconductor_face": "(110)", "contact": "ZrIr2", "contact_structure": "relaxed from COD 1522490", "contact_space_group": "Fd-3m", "spin": "none, so any magnetic order is left out", "terminating_element": null, "segregated_element": null, "method": "Periodic cells of alternating semiconductor and contact, each with two interfaces and its own orientation of the contact, which takes the strain. The learned potential PET-MAD chose each cell's endings and arrangement. Our DFT code then relaxed all but the semiconductor's middle in r²SCAN (PAW, 480 eV). A barrier joins r²SCAN's Fermi level to the bulk's HSE06 band edges through the electrostatic potential in that middle, with spin–orbit coupling in the valence edge. It and the interface energy are means of the cell's two interfaces. The interface energy is against the bulk semiconductor and the strained contact, whose strain energy is the learned potential's, at the chemical potentials given, which are in the middle of any range that is left free, and against the pure element for any added atoms. That with no reservoir has each cell at the potentials that favour it least, of those that the two crystals allow with the difference between the two mixed elements held as given. A relaxation has settled once its forces are under 0.12 eV/Å and the next step promises under 0.03 eV, or once they are under 0.35 eV/Å and two steps have gained under 0.03 eV.", "check_against_measurements": {"summary": "This method failed its comparison with measurements on such contacts. Against 47 published barriers of cleanly laid contacts on III–V crystals, nearly all pure metals and two on an antimony-covered face, it was 0.30 eV off (root mean square), and 0.19 eV too low on average. The difference between two contacts on one crystal was 0.22 eV off, which is worse than the 0.17 eV of predicting none, though the difference between two semiconductors under one metal did beat that. These compounds, the ordered alloys and interface energies are unchecked. So these values are this method's, and aren't known to be a real contact's.", "properties": {}}, "notes": ["every interface is clean and at 0 K; the search lets the outer 3 to 4 Å of each crystal mix, which for a reactive metal can take up most or all of the contact, as that may be only 11 Å thick", "the search is short and can miss the lowest arrangement, and the barriers have no image lowering or band bending", "the k-mesh is shifted to leave out the zone's centre, so states at a band's very edge aren't sampled; a negative barrier means that the Fermi level lies in the band, and its size is rough", "VASP supplied the band edges' small steps from the k-mesh to the true extrema, and the spin–orbit shift", "the two mixed elements' chemical potentials differ as the energies of formation of InP and GaP do, or as nearly as the contact allows", "InGaP₂ is an ordered crystal, which stands for the alloy with equal parts"], "caution": "Some of these results are doubtful; see the notes after them.", "electron_barrier_eV": 0.56, "hole_barrier_eV": 1.17, "hse06_band_gap_eV": 1.73, "interface_energy_J_per_m2": 0.43, "interface_energy_with_no_reservoir_J_per_m2": 0.5, "values_are": "means over the cells", "cells_without_a_result": 0, "barrier_standard_error_eV": 0.15, "barrier_standard_error_is": "from the difference between a cell's two interfaces", "chemical_potentials_against_the_elements_eV": {"In": -0.35, "Ga": -0.64, "P": -0.35, "Zr": -1.12, "Ir": -0.56}, "cells": [{"contact_face": "(110)", "contact_strains_percent": [-5.2, -6.1], "area_angstrom2": 68.6, "formula": "Ga18In21Ir35P39Zr18", "electron_barrier_eV": 0.56, "hole_barrier_eV": 1.17, "interface_energy_J_per_m2": 0.43, "rough_electron_barriers_at_the_semiconductors_upper_and_lower_faces_from_the_field_in_its_middle_eV": [0.41, 0.71], "k_mesh": [4, 4, 1], "largest_force_eV_per_angstrom": 0.08, "relaxation_settled": true, "thickest_mixed_layer_angstrom": 1.8, "contact_atoms": 53, "contact_atoms_over_3.6_angstrom_from_the_semiconductors": 28, "structure_from_the_learned_potential": {"lattice_angstrom": [[4.002, 5.714, 0.0], [-8.004, 5.714, 0.0], [1.982, 0.051, 38.223]], "species": ["Ir", "Ir", "Ir", "Ir", "Ir", "Zr", "Zr", "Ir", "Zr", "Zr", "Ir", "Ir", "P", "Ir", "Ir", "In", "Ir", "Zr", "In", "P", "P", "In", "P", "P", "Ga", "P", "Ga", "Ga", "In", "In", "In", "P", "P", "P", "Ga", "P", "Ga", "P", "Ga", "P", "P", "In", "P", "In", "P", "In", "Ga", "P", "Ga", "P", "Ga", "P", "P", "In", "P", "In", "P", "In", "Ga", "P", "Ga", "P", "Ga", "P", "P", "In", "P", "In", "P", "In", "Ga", "P", "Ga", "P", "Ga", "P", "P", "P", "P", "In", "In", "In", "Ga", "P", "Ga", "P", "Ga", "P", "P", "In", "In", "In", "P", "P", "Zr", "Ir", "Ir", "Ir", "Ir", "Ir", "Ir", "Zr", "Ir", "Zr", "Zr", "Ir", "Zr", "Ir", "Ir", "Ir", "Ir", "Ir", "Ir", "Zr", "Zr", "Zr", "Zr", "Ir", "Ir", "Ir", "Ir", "Ir", "Ir", "Ir", "Ir", "Zr", "Zr", "Zr", "Zr", "Ir", "Ir"], "cartesian_positions_angstrom": [[-2.221, 7.009, -16.411], [1.793, 4.088, -16.251], [-5.642, 5.552, -16.219], [-1.616, 2.664, -16.203], [-1.83, 4.86, -15.033], [-3.515, 9.095, -14.957], [0.562, 6.136, -14.951], [-6.02, 7.7, -14.825], [-0.32, 0.617, -14.816], [-4.194, 3.58, -14.795], [-3.845, 6.382, -14.32], [-0.144, 3.275, -13.983], [-1.644, 7.201, -14.063], [-6.112, 5.201, -13.53], [2.217, 4.413, -13.515], [-2.18, 2.138, -12.665], [-2.537, 8.282, -12.259], [-1.998, 5.355, -12.286], [-5.256, 7.621, -12.224], [-3.876, 10.303, -12.189], [0.41, 4.602, -12.109], [-4.45, 3.942, -11.621], [-2.115, 7.122, -10.235], [2.029, 7.073, -10.157], [-4.015, 11.412, -10.056], [-5.984, 6.976, -9.928], [0.051, 5.784, -9.972], [-3.98, 5.71, -9.709], [-1.954, 2.807, -8.056], [-2.027, 8.546, -8.03], [-6.004, 8.612, -8.002], [-3.998, 10.134, -8.033], [-0.016, 4.439, -8.013], [-3.974, 4.316, -7.873], [-4.002, 5.714, -6.003], [-2.001, 7.021, -6.003], [4.002, 5.714, -6.003], [-6.003, 7.021, -6.003], [0.0, 5.714, -6.003], [2.001, 7.021, -6.003], [-4.002, 4.406, -4.002], [-2.001, 8.57, -4.002], [-4.002, 10.119, -4.002], [2.001, 2.857, -4.002], [0.0, 4.406, -4.002], [-2.001, 2.857, -4.002], [-4.002, 5.714, -2.001], [-2.001, 7.021, -2.001], [4.002, 5.714, -2.001], [-6.003, 7.021, -2.001], [0.0, 5.714, -2.001], [2.001, 7.021, -2.001], [-4.002, 4.406, 0.0], [-2.001, 8.57, 0.0], [-4.002, 10.119, 0.0], [2.001, 2.857, 0.0], [0.0, 4.406, 0.0], [-2.001, 2.857, 0.0], [-4.002, 5.714, 2.001], [-2.001, 7.021, 2.001], [4.002, 5.714, 2.001], [-6.003, 7.021, 2.001], [0.0, 5.714, 2.001], [2.001, 7.021, 2.001], [-4.002, 4.406, 4.002], [-2.001, 8.57, 4.002], [-4.002, 10.119, 4.002], [2.001, 2.857, 4.002], [0.0, 4.406, 4.002], [-2.001, 2.857, 4.002], [-4.002, 5.714, 6.003], [-2.001, 7.021, 6.003], [4.002, 5.714, 6.003], [-6.003, 7.021, 6.003], [0.0, 5.714, 6.003], [2.001, 7.021, 6.003], [-4.029, 4.38, 7.94], [0.014, 4.393, 8.04], [-4.006, 10.153, 8.072], [-2.011, 2.899, 7.952], [-5.99, 8.576, 7.993], [-2.027, 8.576, 7.989], [-3.912, 5.62, 9.916], [-1.974, 6.972, 9.922], [3.904, 5.835, 10.028], [1.913, 7.103, 9.948], [0.006, 5.659, 10.063], [-5.923, 6.96, 10.038], [-3.672, 4.544, 12.071], [-5.707, 8.458, 12.091], [-2.126, 7.951, 12.222], [-2.105, 2.451, 12.245], [3.26, 5.319, 12.333], [0.033, 4.963, 12.435], [-6.082, 5.415, 12.49], [0.184, 3.038, 13.662], [-3.867, 9.362, 13.737], [-3.726, 6.254, 13.758], [-0.239, 6.768, 13.77], [-3.946, 3.632, 14.374], [0.023, 0.509, 14.424], [1.611, 4.99, 14.935], [-1.988, 2.01, 14.921], [-1.507, 4.764, 15.037], [-5.542, 7.69, 15.211], [-5.907, 4.978, 15.229], [-2.309, 7.872, 15.392], [-4.057, 10.084, 16.431], [0.061, 2.503, 16.429], [-3.766, 5.416, 16.49], [0.06, 7.386, 16.499], [0.059, 4.936, 17.374], [-3.959, 7.76, 17.537], [-6.446, 6.374, 17.879], [-2.386, 3.551, 17.86], [-1.423, 9.21, 17.997], [2.532, 6.282, 17.733], [2.022, 3.465, 18.042], [-1.89, 6.397, 18.118], [-0.146, 2.897, 19.218], [-4.112, 5.772, 19.247], [0.345, 6.947, 19.172], [-3.796, 9.803, 19.212], [-3.934, 3.492, 20.365], [0.025, 0.624, 20.374], [1.603, 4.954, 20.467], [-2.472, 7.79, 20.568], [-5.499, 7.701, 20.596], [-1.474, 4.883, 20.57], [-1.926, 2.093, 21.04], [-5.966, 4.914, 20.997]]}, "structure_relaxed_in_r2scan": {"lattice_angstrom": [[4.002, 5.714, 0.0], [-8.004, 5.714, 0.0], [1.899, 0.026, 38.283]], "species": ["Ir", "Ir", "Ir", "Ir", "Ir", "Zr", "Zr", "Ir", "Zr", "Zr", "Ir", "Ir", "P", "Ir", "Ir", "In", "Ir", "Zr", "In", "P", "P", "In", "P", "P", "Ga", "P", "Ga", "Ga", "In", "In", "In", "P", "P", "P", "Ga", "P", "Ga", "P", "Ga", "P", "P", "In", "P", "In", "P", "In", "Ga", "P", "Ga", "P", "Ga", "P", "P", "In", "P", "In", "P", "In", "Ga", "P", "Ga", "P", "Ga", "P", "P", "In", "P", "In", "P", "In", "Ga", "P", "Ga", "P", "Ga", "P", "P", "P", "P", "In", "In", "In", "Ga", "P", "Ga", "P", "Ga", "P", "P", "In", "In", "In", "P", "P", "Zr", "Ir", "Ir", "Ir", "Ir", "Ir", "Ir", "Zr", "Ir", "Zr", "Zr", "Ir", "Zr", "Ir", "Ir", "Ir", "Ir", "Ir", "Ir", "Zr", "Zr", "Zr", "Zr", "Ir", "Ir", "Ir", "Ir", "Ir", "Ir", "Ir", "Ir", "Zr", "Zr", "Zr", "Zr", "Ir", "Ir"], "cartesian_positions_angstrom": [[-2.12, 7.054, -16.4], [1.848, 4.125, -16.271], [-5.55, 5.578, -16.261], [-1.475, 2.698, -16.251], [-1.766, 4.866, -15.046], [-3.491, 9.079, -14.905], [0.612, 6.188, -15.084], [-6.037, 7.738, -14.856], [-0.304, 0.583, -14.768], [-4.143, 3.599, -14.767], [-3.794, 6.391, -14.341], [-0.238, 3.205, -13.9], [-1.58, 7.199, -14.012], [-6.088, 5.245, -13.559], [2.165, 4.406, -13.498], [-2.283, 2.027, -12.607], [-2.585, 8.31, -12.256], [-2.067, 5.348, -12.281], [-5.267, 7.628, -12.238], [-3.88, 10.319, -12.23], [0.352, 4.595, -12.09], [-4.49, 3.95, -11.643], [-2.106, 7.14, -10.231], [1.997, 7.035, -10.125], [-4.021, 11.399, -10.076], [-5.996, 6.957, -9.936], [0.014, 5.746, -9.964], [-3.971, 5.707, -9.735], [-1.977, 2.81, -8.06], [-2.034, 8.544, -8.039], [-6.016, 8.6, -8.019], [-4.009, 10.13, -8.035], [-0.032, 4.426, -7.991], [-3.987, 4.324, -7.868], [-4.002, 5.714, -6.003], [-2.001, 7.021, -6.003], [4.002, 5.714, -6.003], [-6.003, 7.021, -6.003], [0.0, 5.714, -6.003], [2.001, 7.021, -6.003], [-4.002, 4.406, -4.002], [-2.001, 8.57, -4.002], [-4.002, 10.119, -4.002], [2.001, 2.857, -4.002], [0.0, 4.406, -4.002], [-2.001, 2.857, -4.002], [-4.002, 5.714, -2.001], [-2.001, 7.021, -2.001], [4.002, 5.714, -2.001], [-6.003, 7.021, -2.001], [0.0, 5.714, -2.001], [2.001, 7.021, -2.001], [-4.002, 4.406, 0.0], [-2.001, 8.57, 0.0], [-4.002, 10.119, 0.0], [2.001, 2.857, 0.0], [0.0, 4.406, 0.0], [-2.001, 2.857, 0.0], [-4.002, 5.714, 2.001], [-2.001, 7.021, 2.001], [4.002, 5.714, 2.001], [-6.003, 7.021, 2.001], [0.0, 5.714, 2.001], [2.001, 7.021, 2.001], [-4.002, 4.406, 4.002], [-2.001, 8.57, 4.002], [-4.002, 10.119, 4.002], [2.001, 2.857, 4.002], [0.0, 4.406, 4.002], [-2.001, 2.857, 4.002], [-4.002, 5.714, 6.003], [-2.001, 7.021, 6.003], [4.002, 5.714, 6.003], [-6.003, 7.021, 6.003], [0.0, 5.714, 6.003], [2.001, 7.021, 6.003], [-4.03, 4.377, 7.93], [-0.002, 4.4, 8.031], [-4.005, 10.156, 8.058], [-2.015, 2.888, 7.967], [-6.001, 8.598, 7.985], [-2.028, 8.574, 7.993], [-3.946, 5.658, 9.889], [-1.981, 6.972, 9.916], [3.91, 5.855, 10.009], [1.901, 7.085, 9.959], [-0.012, 5.635, 10.098], [-5.943, 7.001, 10.014], [-3.644, 4.638, 12.066], [-5.734, 8.43, 12.129], [-2.071, 7.949, 12.215], [-2.139, 2.457, 12.235], [3.294, 5.278, 12.318], [-0.05, 4.935, 12.473], [-6.08, 5.426, 12.468], [0.113, 3.015, 13.66], [-3.831, 9.326, 13.722], [-3.72, 6.343, 13.746], [-0.188, 6.787, 13.779], [-3.925, 3.676, 14.254], [0.003, 0.479, 14.433], [1.628, 4.983, 14.826], [-2.004, 2.032, 14.971], [-1.502, 4.791, 15.045], [-5.542, 7.707, 15.213], [-5.873, 5.005, 15.148], [-2.291, 7.888, 15.4], [-3.948, 10.082, 16.476], [0.079, 2.509, 16.442], [-3.791, 5.343, 16.536], [0.049, 7.401, 16.524], [0.086, 4.944, 17.347], [-3.956, 7.723, 17.526], [-6.439, 6.37, 17.886], [-2.359, 3.531, 17.917], [-1.404, 9.192, 18.049], [2.547, 6.27, 17.647], [2.052, 3.475, 18.009], [-1.889, 6.356, 18.149], [-0.092, 2.914, 19.234], [-4.094, 5.748, 19.284], [0.344, 6.946, 19.199], [-3.798, 9.771, 19.241], [-3.93, 3.484, 20.402], [0.056, 0.628, 20.342], [1.622, 4.932, 20.394], [-2.457, 7.784, 20.615], [-5.466, 7.645, 20.663], [-1.413, 4.885, 20.67], [-1.893, 2.12, 21.064], [-5.972, 4.896, 21.062]]}}], "notes_on_the_results": {"notes": ["in its cell the two crystals have mixed, so the interface isn't abrupt: the barrier there is that of the mixed layer found, and not of the contact's own crystal and face, and the interface energy includes the heat of that reaction, as far as this thin cell and short search let it go", "the search could add or remove atoms at the chemical potentials given, as if from a reservoir, and the interface energy includes what that gained; had the two crystals been their only source, with pure elements left over or the alloy's proportions shifted, the same cells would give 0.50 J/m², or less if those elements reacted in turn"]}, "run_times": ["structure search with the learned potential PET-MAD (131 atoms): 763 s on 16 vCPUs (AMD EPYC).", "r²SCAN relaxation in our DFT code (131 atoms): 279 s on 16 vCPUs (Intel Xeon).", "r²SCAN single point in our DFT code (131 atoms): 1,248 s on 16 vCPUs (Intel Xeon)."]}